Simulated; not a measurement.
{"formula": "Ca3Sb4", "space_group": "Fdd2", "property": "band gap", "method": {"name": "HSE06, without phonons or spin–orbit coupling, but for the values that name the coupling", "program": "dft", "known_error": "In our tests HSE06 closed several narrow gaps, of up to 0.3 eV, and an optical one of 0.75 eV. A zero can also be false where the real crystal has a lower symmetry."}, "values": {"band_gap_eV": 0.0, "band_gap_with_spin_orbit_eV": 0.0}, "structure": {"cell": {"a": 15.483, "b": 17.944, "c": 5.968}, "sites": [["Ca", "8a", 0, 0, 0], ["Ca", "16b", 0.0118, 0.1759, 0.3489], ["Sb", "16b", 0.08, 0.3451, 0.3481], ["Sb", "16b", 0.0878, 0.4703, 0.0126]], "relaxed_in": "r²SCAN+rVV10", "starting_structure": "a calculated one, made by putting other elements into a structure from the Materials Project or the Crystallography Open Database and relaxing it with the learned potential PET-OMat"}, "ground_state": {"method": "r²SCAN+rVV10", "program": "dft", "energy_above_hull_meV_per_atom": 29, "band_gap_eV": 0.0, "band_gap_with_spin_orbit_eV": 0.0, "magnetic_order": "none"}, "notes_on_the_results": {"notes": ["The valence and conduction bands overlap, by at least 0.10 eV.", "When HSE06 is made self-consistent with spin–orbit coupling, any gap is still under 0.05 eV."]}, "run_times": {"this_property": ["HSE06 single point with band energies (14 atoms, 45 k-points, bands at 8 k-points): 57 s on 16 vCPUs (AMD EPYC).", "HSE06+SOC single point with band energies (14 atoms, 45 k-points, bands at 3 k-points): 8.2 min on 16 vCPUs (AMD EPYC).", "Together these used 2.4 vCPU-hours."]}}